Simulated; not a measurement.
{"material": "amorphous Si₀.₆Al₀.₄O₁.₈ on monolayer WSe₂", "family": "amorphous insulators on monolayer channels", "design": {"channel": "WSe2", "host": "Si", "guest": "Al", "share": 0.4, "nitrogen": 0}, "what": "one periodic stack of amorphous Si₀.₆Al₀.₄O₁.₈ and monolayer WSe₂, with two interfaces", "formula": "Al20W12H8O94Se24Si30", "method": "A stack is periodic, with one perfect trigonal prismatic sheet of 12 formula units between the two faces of a film of the insulator. The film was melted and quenched alone by the learned potential PET-MAD, with every mass set to 25 u, and four hydrogens on each face, which extra anions balance (two H₂O in an oxide). Restraints kept it within 21 Å, the anions apart, and each hydrogen on an anion near its face. That potential, with D3's dispersion, laid the sheet on the film and set the stack's height. Then r²SCAN+rVV10 relaxed its atoms for up to about eight steps at Γ, and r²SCAN at one other k-point lined up the sheet and the film's middle by the potentials at their atoms. The insulator's edges are medians over 6 cells of the glass alone, which PET-MAD quenched and r²SCAN relaxed. They are from PBE0 with 1/ε∞ of exact exchange, in one snapshot of PET-MAD's zero-point and 300 K vibrations. The sheet is cut from the 2H crystal, as r²SCAN+rVV10 relaxes that. Its edges are the free sheet's in HSE06, each moved as spin–orbit coupling moves r²SCAN's. The code is our DFT code, but for the crystal, the spin–orbit shifts and the glass's ε∞, which are VASP's.", "check_against_measurements": {"summary": "This method failed its check, against 20 barriers for holes by photoemission on MoS₂ and WS₂ of one or more layers. A change of insulator was 1.31 eV off (root mean square), where 0.5 was allowed and predicting no change gives 1.28. The values were 1.0 eV off, and the worst, one each of TiO₂ and ZnO, 2.5 eV. Three changes of channel on silica were 0.95 eV off, against 0.57. Six conduction edges by internal photoemission were from 0.4 eV too low to 1.4 eV too high. These figures are from before hydrogen was tethered to the anions in the melt. The channel's gap, which the barrier for electrons subtracts, is unchecked, as are the density, the permittivity and the bonds.", "properties": {}}, "caveats": ["The barriers rest on the dipoles of the film's faces, which the potential and the assumed amount of hydrogen set, and the standard errors leave that out. The potential feels no long-range field, and nothing keeps a film unpolarised. So a stack's barriers are for the film's middle, between faces whose own can differ by 2 eV. An insulator that is grown on a sheet may meet it quite differently, and its screening of the sheet's gap isn't included.", "A stack has a gap if r²SCAN gives it over 0.3 eV at its one k-point. The others are averaged in, and the mean is unsound if they are the majority.", "By our own rule, a cell is partly crystallised if its cations' strongest Bragg peak is over half a perfect crystal's. Glassy ones have 0.15 to 0.4 of it, and some lie between.", "The hybrid's gaps of these glasses can miss those of real films by about 2 eV either way. Silica's is 9.9 eV against a measured 8.9 (Afanas'ev and Stesmans, 2000).", "The quick quench leaves defects in some films, such as molecules of water, or silicon with under four anions."], "against_photoemission": "This very pair wasn't compared. In the check's SiO₂ on multilayer WSe₂, the insulator's conduction edge over the channel's valence edge is 0.41 eV below one group's measured value. This design may miss by another amount.", "this_stack": {"electron_barrier_ev": 1.116, "hole_barrier_ev": 5.828, "r2scan_gap_at_one_k_point_ev": 2.301}, "mean_of_all_stacks": {"electron_barrier_ev": 1.745, "hole_barrier_ev": 5.201, "percent_with_a_gap": 100.0}, "partly_crystallised": false, "strongest_bragg_peak_of_the_cations": 0.177, "closest_pair_across_without_hydrogen": {"atoms": "Se–O", "angstrom": 3.07}, "hydrogens_on_no_anion": 0, "oxygens_with_two_or_more_hydrogens": 2, "silicons_with_under_four_anions": 0, "quench_ps": 13.8, "structure_from_learned_potential": {"lattice_angstrom": [[11.424, 0.0, 0.0], [-5.712, 9.894, 0.0], [0.0, 0.0, 27.793]], "sites_fractional": [["W", 0.1715, 0.6807, 0.0568], ["Se", 0.8398, 0.3486, 0.997], ["Se", 0.8381, 0.3461, 0.1166], ["W", 0.3382, 0.0141, 0.0566], ["Se", 0.0041, 0.6796, 0.997], ["Se", 0.0056, 0.6812, 0.117], ["W", 0.1718, 0.1806, 0.0568], ["Se", 0.8378, 0.8453, 0.9968], ["Se", 0.8394, 0.8494, 0.1168], ["W", 0.3381, 0.5144, 0.0571], ["Se", 0.0065, 0.1817, 0.9963], ["Se", 0.0047, 0.1803, 0.1163], ["W", 0.5051, 0.8474, 0.0563], ["Se", 0.1725, 0.5145, 0.997], ["Se", 0.1714, 0.5143, 0.1167], ["W", 0.5039, 0.3463, 0.0578], ["Se", 0.1714, 0.0138, 0.9968], ["Se", 0.1721, 0.0141, 0.1167], ["W", 0.6717, 0.6819, 0.0579], ["Se", 0.3391, 0.348, 0.9974], ["Se", 0.3373, 0.347, 0.1172], ["W", 0.8396, 0.0143, 0.0558], ["Se", 0.5059, 0.6801, 0.9974], ["Se", 0.5044, 0.6821, 0.117], ["W", 0.6722, 0.1811, 0.056], ["Se", 0.338, 0.8472, 0.9966], ["Se", 0.3392, 0.848, 0.1164], ["W", 0.839, 0.5139, 0.0575], ["Se", 0.505, 0.1821, 0.9968], ["Se", 0.5055, 0.1792, 0.1166], ["W", 0.0053, 0.8473, 0.0569], ["Se", 0.6705, 0.5146, 0.9995], ["Se", 0.6716, 0.5139, 0.1175], ["W", 0.0057, 0.3477, 0.0567], ["Se", 0.672, 0.0139, 0.996], ["Se", 0.6731, 0.0148, 0.1146], ["O", 0.6865, 0.2856, 0.3448], ["O", 0.7536, 0.4218, 0.7333], ["O", 0.5989, 0.0101, 0.4096], ["Si", 0.7391, 0.4532, 0.676], ["O", 0.3921, 0.7997, 0.265], ["O", 0.3497, 0.4022, 0.568], ["O", 0.9716, 0.9057, 0.7145], ["Al", 0.4065, 0.4019, 0.375], ["O", 0.1664, 0.9955, 0.6384], ["O", 0.104, 0.0361, 0.4637], ["Si", 0.194, 0.2995, 0.5812], ["O", 0.1627, 0.9568, 0.5422], ["O", 0.8685, 0.8042, 0.4083], ["Al", 0.3721, 0.28, 0.7788], ["O", 0.1915, 0.8964, 0.7189], ["O", 0.5614, 0.4182, 0.3566], ["Si", 0.562, 0.9234, 0.691], ["Al", 0.6146, 0.7592, 0.7707], ["Si", 0.2229, 0.2879, 0.6946], ["O", 0.4229, 0.0204, 0.8577], ["Al", 0.4906, 0.0719, 0.4403], ["O", 0.2362, 0.6808, 0.7264], ["O", 0.534, 0.383, 0.7982], ["O", 0.2392, 0.5833, 0.3213], ["O", 0.1639, 0.8227, 0.8525], ["O", 0.4341, 0.8013, 0.3576], ["O", 0.4083, 0.5996, 0.5055], ["Si", 0.7672, 0.0941, 0.4294], ["O", 0.0552, 0.7606, 0.4298], ["O", 0.1856, 0.6161, 0.4114], ["Si", 0.1951, 0.9185, 0.5942], ["O", 0.3533, 0.5379, 0.8933], ["O", 0.8987, 0.2451, 0.2925], ["O", 0.6942, 0.8703, 0.3632], ["O", 0.5105, 0.6987, 0.8217], ["Si", 0.127, 0.9821, 0.6954], ["Al", 0.1989, 0.7476, 0.4455], ["O", 0.8945, 0.5803, 0.6709], ["O", 0.6999, 0.3161, 0.6465], ["Si", 0.8697, 0.5288, 0.8702], ["O", 0.1483, 0.9755, 0.3682], ["O", 0.8382, 0.6478, 0.4916], ["O", 0.8029, 0.9785, 0.4438], ["O", 0.0224, 0.5121, 0.6115], ["O", 0.3587, 0.9684, 0.5888], ["Si", 0.7202, 0.1901, 0.6315], ["O", 0.1014, 0.3635, 0.5686], ["Al", 0.0731, 0.2045, 0.8116], ["Si", 0.2915, 0.8393, 0.7287], ["Si", 0.4503, 0.0734, 0.8011], ["O", 0.5492, 0.2458, 0.426], ["O", 0.2777, 0.2387, 0.3667], ["O", 0.3849, 0.3552, 0.7147], ["O", 0.645, 0.9861, 0.2166], ["O", 0.3475, 0.7542, 0.87], ["Al", 0.4618, 0.5754, 0.4476], ["O", 0.6192, 0.4868, 0.6696], ["Si", 0.9276, 0.9309, 0.7688], ["O", 0.6565, 0.6331, 0.8939], ["Si", 0.3939, 0.1355, 0.2835], ["Al", 0.3578, 0.7153, 0.5362], ["O", 0.4172, 0.5478, 0.6611], ["Si", 0.4879, 0.9998, 0.5551], ["Al", 0.9886, 0.2296, 0.3397], ["O", 0.5699, 0.4979, 0.521], ["O", 0.0277, 0.9204, 0.8101], ["O", 0.8358, 0.163, 0.3783], ["Si", 0.9616, 0.6122, 0.6154], ["Si", 0.194, 0.0922, 0.512], ["Al", 0.7152, 0.2409, 0.52], ["O", 0.5571, 0.6562, 0.5854], ["O", 0.6054, 0.1724, 0.7901], ["O", 0.8777, 0.2438, 0.6217], ["O", 0.179, 0.1369, 0.7137], ["O", 0.4561, 0.4203, 0.4395], ["O", 0.6665, 0.0732, 0.6705], ["O", 0.1035, 0.3665, 0.3723], ["O", 0.8265, 0.5674, 0.5851], ["O", 0.5625, 0.6135, 0.7383], ["O", 0.5037, 0.872, 0.546], ["Al", 0.6552, 0.3439, 0.7879], ["O", 0.7808, 0.8161, 0.7835], ["Si", 0.2123, 0.5211, 0.3772], ["O", 0.6168, 0.7138, 0.4385], ["O", 0.3538, 0.1185, 0.7777], ["Si", 0.5059, 0.5097, 0.6966], ["O", 0.9086, 0.6873, 0.8641], ["Al", 0.18, 0.5193, 0.7485], ["O", 0.4826, 0.2968, 0.2763], ["O", 0.7488, 0.4549, 0.9085], ["O", 0.5116, 0.0756, 0.5025], ["O", 0.0281, 0.1026, 0.3322], ["O", 0.3603, 0.8957, 0.7857], ["Al", 0.0452, 0.9107, 0.4231], ["Al", 0.5183, 0.9658, 0.2538], ["O", 0.2241, 0.8097, 0.3318], ["O", 0.0031, 0.5181, 0.8768], ["O", 0.4202, 0.9247, 0.695], ["O", 0.4027, 0.0756, 0.3385], ["O", 0.0146, 0.4558, 0.772], ["O", 0.1938, 0.2722, 0.6381], ["O", 0.1717, 0.38, 0.7202], ["Al", 0.5024, 0.3298, 0.4811], ["O", 0.4379, 0.0592, 0.2463], ["O", 0.7819, 0.4908, 0.4068], ["O", 0.8082, 0.4542, 0.8179], ["O", 0.6545, 0.3515, 0.5105], ["O", 0.7654, 0.1847, 0.4703], ["Si", 0.2773, 0.9457, 0.3628], ["Si", 0.7435, 0.8357, 0.4145], ["Si", 0.9701, 0.3699, 0.5847], ["Al", 0.7416, 0.5251, 0.531], ["O", 0.8729, 0.3558, 0.5418], ["O", 0.2424, 0.2796, 0.8083], ["Si", 0.3168, 0.8626, 0.8465], ["O", 0.0915, 0.7607, 0.6065], ["O", 0.9573, 0.0825, 0.7749], ["Al", 0.0577, 0.4419, 0.8353], ["Si", 0.1722, 0.1163, 0.3354], ["O", 0.6343, 0.132, 0.5783], ["Si", 0.3691, 0.6331, 0.8476], ["Al", 0.8723, 0.6457, 0.4336], ["O", 0.2536, 0.7457, 0.5013], ["O", 0.3269, 0.6478, 0.5943], ["Si", 0.3183, 0.7452, 0.3149], ["Al", 0.7557, 0.1957, 0.3246], ["O", 0.0181, 0.2831, 0.8489], ["O", 0.3512, 0.19, 0.4992], ["Si", 0.4714, 0.5386, 0.5475], ["O", 0.3564, 0.5306, 0.3949], ["Al", 0.912, 0.5265, 0.7637], ["Si", 0.4574, 0.6734, 0.6243], ["O", 0.3971, 0.4646, 0.3089], ["O", 0.2355, 0.5456, 0.8122], ["Si", 0.0238, 0.7829, 0.8246], ["O", 0.3251, 0.9334, 0.4182], ["O", 0.0038, 0.6938, 0.7775], ["O", 0.5456, 0.8166, 0.6499], ["O", 0.2332, 0.0953, 0.2849], ["O", 0.6177, 0.023, 0.3131], ["Si", 0.6502, 0.3646, 0.3839], ["O", 0.1411, 0.1682, 0.5478], ["Si", 0.586, 0.9205, 0.3586], ["O", 0.5994, 0.8853, 0.741], ["H", 0.3355, 0.4955, 0.2991], ["H", 0.737, 0.053, 0.2237], ["H", 0.4094, 0.4112, 0.284], ["H", 0.5332, 0.3503, 0.3053], ["H", 0.3693, 0.4642, 0.8869], ["H", 0.7486, 0.6875, 0.8827], ["H", 0.6861, 0.4898, 0.9052], ["H", 0.604, 0.6432, 0.8685]]}, "structure_after_r2scan": {"lattice_angstrom": [[11.424, 0.0, 0.0], [-5.712, 9.894, 0.0], [0.0, 0.0, 27.793]], "sites_fractional": [["W", 0.251, 0.7648, 0.0612], ["Se", 0.9186, 0.4326, 0.0009], ["Se", 0.9177, 0.4311, 0.1213], ["W", 0.4177, 0.0978, 0.0613], ["Se", 0.0844, 0.7646, 0.0011], ["Se", 0.085, 0.7654, 0.1215], ["W", 0.2511, 0.265, 0.061], ["Se", 0.9176, 0.9309, 0.0006], ["Se", 0.9176, 0.9325, 0.1211], ["W", 0.4181, 0.5987, 0.0608], ["Se", 0.0855, 0.2659, 0.0004], ["Se", 0.0843, 0.2647, 0.121], ["W", 0.5846, 0.9311, 0.0608], ["Se", 0.251, 0.5984, 0.0008], ["Se", 0.2514, 0.5982, 0.1211], ["W", 0.5846, 0.4315, 0.0613], ["Se", 0.251, 0.0978, 0.0011], ["Se", 0.2509, 0.0982, 0.1212], ["W", 0.7506, 0.7657, 0.0612], ["Se", 0.4182, 0.4315, 0.0011], ["Se", 0.4177, 0.432, 0.1211], ["W", 0.9192, 0.0989, 0.0603], ["Se", 0.5844, 0.7649, 0.0005], ["Se", 0.5837, 0.7649, 0.1211], ["W", 0.7515, 0.266, 0.0606], ["Se", 0.4176, 0.9312, 0.0009], ["Se", 0.4186, 0.9311, 0.1211], ["W", 0.9184, 0.5984, 0.0616], ["Se", 0.5831, 0.2643, 0.0012], ["Se", 0.5848, 0.2646, 0.1213], ["W", 0.0841, 0.9313, 0.0611], ["Se", 0.7523, 0.5998, 0.0022], ["Se", 0.7511, 0.599, 0.1215], ["W", 0.0845, 0.4315, 0.061], ["Se", 0.7514, 0.0985, 0.0005], ["Se", 0.7529, 0.0997, 0.1196], ["O", 0.6682, 0.2627, 0.3439], ["O", 0.7325, 0.406, 0.7329], ["O", 0.5797, 0.9896, 0.4083], ["Si", 0.7194, 0.4334, 0.6754], ["O", 0.3724, 0.7767, 0.2644], ["O", 0.3341, 0.3827, 0.5685], ["O", 0.9565, 0.8872, 0.7148], ["Al", 0.3893, 0.3821, 0.3734], ["O", 0.1505, 0.976, 0.6384], ["O", 0.0857, 0.016, 0.4632], ["Si", 0.1775, 0.2814, 0.5809], ["O", 0.1459, 0.9395, 0.5421], ["O", 0.8507, 0.7854, 0.4072], ["Al", 0.3497, 0.2592, 0.7799], ["O", 0.1787, 0.8802, 0.7186], ["O", 0.5441, 0.3975, 0.3556], ["Si", 0.5492, 0.9065, 0.6892], ["Al", 0.6033, 0.742, 0.7678], ["Si", 0.2039, 0.2697, 0.6945], ["O", 0.4066, 0.9979, 0.8585], ["Al", 0.4712, 0.0507, 0.4386], ["O", 0.2186, 0.6621, 0.7255], ["O", 0.5117, 0.3649, 0.7973], ["O", 0.2208, 0.5624, 0.3214], ["O", 0.1474, 0.805, 0.8523], ["O", 0.4158, 0.7808, 0.3571], ["O", 0.3907, 0.579, 0.505], ["Si", 0.7474, 0.0728, 0.4283], ["O", 0.0368, 0.7405, 0.4291], ["O", 0.1674, 0.5951, 0.4113], ["Si", 0.1783, 0.8998, 0.5939], ["O", 0.3492, 0.5135, 0.8844], ["O", 0.8847, 0.2301, 0.2926], ["O", 0.6754, 0.8499, 0.3623], ["O", 0.4766, 0.6862, 0.8105], ["Si", 0.1116, 0.9638, 0.6956], ["Al", 0.1804, 0.7272, 0.4447], ["O", 0.8723, 0.5637, 0.6689], ["O", 0.6876, 0.2992, 0.6451], ["Si", 0.8496, 0.5149, 0.8711], ["O", 0.1305, 0.9549, 0.3679], ["O", 0.8167, 0.6283, 0.4891], ["O", 0.7819, 0.9568, 0.4434], ["O", 0.0023, 0.4925, 0.6115], ["O", 0.3422, 0.9493, 0.5881], ["Si", 0.7048, 0.1725, 0.629], ["O", 0.0886, 0.3496, 0.5681], ["Al", 0.0498, 0.185, 0.811], ["Si", 0.2768, 0.8212, 0.7293], ["Si", 0.4308, 0.0538, 0.8026], ["O", 0.5316, 0.2251, 0.4249], ["O", 0.2608, 0.2182, 0.366], ["O", 0.3651, 0.3399, 0.7154], ["O", 0.6208, 0.9492, 0.2147], ["O", 0.325, 0.727, 0.8689], ["Al", 0.4437, 0.5535, 0.447], ["O", 0.5934, 0.4569, 0.6663], ["Si", 0.9119, 0.9126, 0.7692], ["O", 0.629, 0.6011, 0.899], ["Si", 0.375, 0.113, 0.2824], ["Al", 0.3408, 0.696, 0.5353], ["O", 0.4007, 0.5319, 0.6616], ["Si", 0.4702, 0.9808, 0.5534], ["Al", 0.9709, 0.21, 0.3395], ["O", 0.5517, 0.4783, 0.5198], ["O", 0.0146, 0.9063, 0.8101], ["O", 0.8165, 0.1408, 0.3774], ["Si", 0.9422, 0.5938, 0.6142], ["Si", 0.1762, 0.0737, 0.5115], ["Al", 0.7022, 0.2254, 0.5187], ["O", 0.5394, 0.6359, 0.585], ["O", 0.5847, 0.1551, 0.79], ["O", 0.8615, 0.2236, 0.6185], ["O", 0.165, 0.1195, 0.7132], ["O", 0.4396, 0.3997, 0.4382], ["O", 0.6492, 0.0553, 0.6673], ["O", 0.085, 0.3455, 0.373], ["O", 0.8102, 0.5494, 0.5823], ["O", 0.5639, 0.5989, 0.7349], ["O", 0.4869, 0.8529, 0.5452], ["Al", 0.6337, 0.3268, 0.7882], ["O", 0.7665, 0.7975, 0.7853], ["Si", 0.1942, 0.5001, 0.377], ["O", 0.5985, 0.6918, 0.4373], ["O", 0.3316, 0.0978, 0.7806], ["Si", 0.4897, 0.4901, 0.6956], ["O", 0.8891, 0.6732, 0.8639], ["Al", 0.1548, 0.4988, 0.7472], ["O", 0.4635, 0.2746, 0.2754], ["O", 0.7342, 0.441, 0.9107], ["O", 0.4891, 0.0519, 0.5007], ["O", 0.0103, 0.0825, 0.3329], ["O", 0.3433, 0.8765, 0.786], ["Al", 0.0272, 0.8907, 0.4223], ["Al", 0.4974, 0.9404, 0.2499], ["O", 0.2049, 0.788, 0.3313], ["O", 0.9837, 0.5041, 0.8744], ["O", 0.408, 0.9069, 0.6966], ["O", 0.3842, 0.0546, 0.3379], ["O", 0.9889, 0.4365, 0.7701], ["O", 0.175, 0.2519, 0.6377], ["O", 0.149, 0.3604, 0.7187], ["Al", 0.4847, 0.3091, 0.4796], ["O", 0.4199, 0.0373, 0.2457], ["O", 0.7642, 0.4698, 0.4053], ["O", 0.7849, 0.4395, 0.8183], ["O", 0.6371, 0.3319, 0.5093], ["O", 0.7461, 0.1638, 0.4693], ["Si", 0.2587, 0.9245, 0.3618], ["Si", 0.7246, 0.8153, 0.4134], ["Si", 0.9551, 0.3532, 0.5832], ["Al", 0.7228, 0.5063, 0.5289], ["O", 0.861, 0.3405, 0.5393], ["O", 0.2194, 0.2606, 0.8081], ["Si", 0.299, 0.8405, 0.8474], ["O", 0.0738, 0.7415, 0.6052], ["O", 0.9387, 0.0638, 0.7732], ["Al", 0.0315, 0.4219, 0.8339], ["Si", 0.1543, 0.0957, 0.3349], ["O", 0.6182, 0.1159, 0.5758], ["Si", 0.3473, 0.6107, 0.8425], ["Al", 0.8536, 0.626, 0.4314], ["O", 0.2366, 0.7264, 0.5005], ["O", 0.3096, 0.628, 0.5932], ["Si", 0.2996, 0.724, 0.3142], ["Al", 0.7375, 0.1738, 0.3222], ["O", 0.993, 0.2635, 0.8471], ["O", 0.3333, 0.1711, 0.4986], ["Si", 0.4541, 0.5187, 0.5469], ["O", 0.3382, 0.5091, 0.3945], ["Al", 0.8889, 0.5107, 0.7649], ["Si", 0.4399, 0.6543, 0.6236], ["O", 0.3805, 0.4446, 0.308], ["O", 0.2079, 0.5208, 0.8103], ["Si", 0.0065, 0.7667, 0.8252], ["O", 0.3063, 0.9119, 0.4173], ["O", 0.9853, 0.678, 0.7776], ["O", 0.5263, 0.7997, 0.6472], ["O", 0.2146, 0.0735, 0.2846], ["O", 0.5991, 0.0018, 0.3114], ["Si", 0.6323, 0.3429, 0.3824], ["O", 0.1236, 0.1514, 0.5467], ["Si", 0.5675, 0.9007, 0.3568], ["O", 0.6014, 0.8728, 0.7365], ["H", 0.323, 0.4798, 0.2973], ["H", 0.7043, 0.0275, 0.2058], ["H", 0.3964, 0.3949, 0.2825], ["H", 0.5162, 0.3284, 0.3037], ["H", 0.3085, 0.4186, 0.8768], ["H", 0.7049, 0.6667, 0.8806], ["H", 0.6726, 0.479, 0.9105], ["H", 0.549, 0.5809, 0.881]]}, "definitions": "The barrier for holes is the channel's valence edge less the insulator's, and that for electrons is the insulator's conduction edge less the channel's. By our own rule, the glass's valence edge passes over one filled level for every 20 anions, which in oxides usually puts it 0.2 to 0.7 eV under the highest, and with nitrogen can put it further. Its conduction edge passes over up to as many empty levels that are spread over fewer than ten atoms.", "run_times": ["r²SCAN and HSE06 on the channel in our DFT code, 2 runs (3 to 12 atoms): 24 to 45 s each on 16 vCPUs (AMD EPYC, Intel Xeon).", "melt, quench and vibrations of the glass with PET-MAD, 6 runs (112 atoms): 2,626 to 3,510 s each on 4 vCPUs (AMD EPYC).", "r²SCAN relaxation of the glass in our DFT code, 6 runs (112 atoms): 91 to 248 s each on 16 vCPUs (AMD EPYC, Intel Xeon).", "levels of the glass in our DFT code, once with HSE06 and twice with dielectric-dependent PBE0, 6 runs (112 atoms): 170 to 353 s each on 16 vCPUs (AMD EPYC, Intel Xeon).", "melt and quench of the film with PET-MAD, 16 runs (152 atoms): 1,633 to 2,027 s each on 4 vCPUs (AMD EPYC).", "relaxation of the sheet on the film with PET-MAD and D3, 16 runs (188 atoms): 187 to 802 s each on 4 vCPUs (AMD EPYC, Intel Xeon).", "r²SCAN+rVV10 relaxation of the stack in our DFT code, 16 runs (188 atoms): 64 to 262 s each on 16 vCPUs (AMD EPYC, Intel Xeon)."]}